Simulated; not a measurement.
{"formula": "CaHfBr6", "space_group": "P-31m", "property": "band gap", "method": {"name": "HSE06, without phonons or spin–orbit coupling, but for the values that name the coupling", "program": "dft", "known_error": "In our tests on 150 semiconductors to which it gave 1 to 4 eV, HSE06 missed the measured gap by 0.3 eV on average, and was up to about 1 eV too narrow in ionic ones."}, "notes": ["HSE06's band edges were sought on its k-mesh, at points where the ground state's bands lie at or near their edges, and where its own levels pointed to a narrower gap. So a place that symmetry doesn't fix is usually taken from those bands, and is only rough.", "The change that spin–orbit coupling makes to the gap is from HSE06 made self-consistent with it.", "In our tests on 16 gaps under 4 eV, HSE06 with the coupling was 0.2 eV narrower than measured on average, and it can be 1 eV narrower in an ionic crystal.", "Coordinates of k are in the reciprocal axes of the conventional cell."], "structure": {"cell": {"a": 6.662, "c": 7.069}, "sites": [["Ca", "1a", 0, 0, 0], ["Hf", "1b", 0, 0, 0.5], ["Br", "6k", 0.3165, 0, 0.2803]], "relaxed_in": "r²SCAN+rVV10", "starting_structure": "a calculated one, made by putting other elements into a structure from the Materials Project or the Crystallography Open Database and relaxing it with the learned potential PET-OMat"}, "values": {"band_gap_eV": 3.75, "gap_type": "direct", "valence_top_at": "near k = (0.33, 0.33, 0.01)", "conduction_bottom_at": "near k = (0.33, 0.33, 0.01)", "least_direct_gap_eV": 3.75, "band_gap_with_spin_orbit_eV": 3.62, "gap_type_with_spin_orbit": "indirect", "least_direct_gap_with_spin_orbit_eV": 3.71}, "ground_state": {"method": "r²SCAN+rVV10", "program": "dft", "energy_above_hull_meV_per_atom": 43, "band_gap_eV": 2.98, "band_gap_with_spin_orbit_eV": 2.9, "magnetic_order": "none"}, "run_times": {"this_property": ["HSE06 single point with band energies (8 atoms, 4×4×4 k-mesh, bands at 1 k-point): 14 s on 16 vCPUs (Intel Xeon).", "HSE06 single point (8 atoms, 3×3×3 k-mesh): 7 s on 16 vCPUs (Intel Xeon).", "HSE06+SOC single point (8 atoms, 3×3×3 k-mesh): 80 s on 16 vCPUs (Intel Xeon).", "Together these used 27 vCPU-minutes."]}}